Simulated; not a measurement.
{"material": "amorphous GaYO₃ on 3C-SiC", "family": "amorphous insulators on silicon, germanium and other cubic channels", "design": {"channel": "3C-SiC", "host": "Ga", "guest": "Y", "share": 0.5, "nitrogen": 0}, "what": "one periodic stack of amorphous GaYO₃ and 3C-SiC(001), with two interfaces", "formula": "Ga17Y17C60O71Si70", "method": "A stack is periodic, with two abrupt interfaces on 3C-SiC(001), and has no native oxide, interlayer, hydrogen or fixed charge. Both of the channel's faces end in Si. The insulator has just enough extra anions to take the electrons of the faces' cut bonds. The insulator was melted and quenched between the faces by the learned potential PET-MAD, with every mass set to 25 u, under restraints that keep the channel whole, its back bonds free of anions, the anions apart and the film unpolarised. Then r²SCAN relaxed it for up to about eight steps at one k-point, with the channel's inner planes held, and lined up the two sides by the potentials at their atoms. The insulator's edges are medians over 6 cells of the glass alone, which PET-MAD quenched and r²SCAN relaxed. They are from PBE0 with 1/ε∞ of exact exchange, in one snapshot of PET-MAD's zero-point and 300 K vibrations. The channel's edges are HSE06's at r²SCAN's lattice, with the valence edge raised as spin–orbit coupling raises r²SCAN's. The code is our DFT code, but for the channel's lattice and spin–orbit shift and the glass's ε∞, which are VASP's.", "check_against_measurements": {"summary": "This method failed its check, against internal photoemission from one group on 12 channels and photoemission from seven groups on silicon. Between channels, a change in the insulator's conduction edge over the channel's valence edge was 0.68 eV off (root mean square), where 0.5 was allowed and predicting no change gives 0.70. A change of insulator was 0.69 eV off for electrons, against 0.64, and 0.87 for holes, against 0.92. Without silica, both were about twice as far off as predicting no change. Against internal photoemission, the conduction edges of insulators other than silica lay 0.5 eV too low on silicon, on average, and 0.5 eV too high on germanium. Barriers for holes were 0.7 eV too high on average, and Al₂O₃'s and HfO₂'s on silicon 0.9 to 2.3 eV too high. Nine of the alloy channels weren't compared, SiGe among them. The channel's gap, which the barrier for electrons subtracts, is unchecked, as are the density, the permittivity and the bonds.", "properties": {}}, "caveats": ["The potential feels no long-range field, and it sets where the ions near the interface end up, and so the interface's dipole. Melting eight pairs again in r²SCAN moved their mean barriers by up to 0.7 eV, and the standard errors leave that out.", "A stack has a gap if r²SCAN gives it over 0.3 eV at its one k-point. The others are averaged in, and the mean is unsound if they are the majority.", "By our own rule, a cell is partly crystallised if its cations' strongest Bragg peak is over half a perfect crystal's. Glassy ones have 0.15 to 0.4 of it, and some lie between.", "The hybrid's gaps of these glasses can miss those of real films by about 2 eV either way. Silica's is 9.9 eV against a measured 8.9 (Afanas'ev and Stesmans, 2000)."], "this_stack": {"electron_barrier_ev": 1.285, "hole_barrier_ev": 1.917, "r2scan_gap_at_one_k_point_ev": 2.563}, "mean_of_all_stacks": {"electron_barrier_ev": 1.646, "hole_barrier_ev": 1.557, "percent_with_a_gap": 100.0}, "partly_crystallised": false, "strongest_bragg_peak_of_the_cations": 0.322, "mean_atom_of_the_channel_faces": {"bonds_to_insulator_anions": 2.1, "bonds_to_insulator_cations": 0.0, "bonds_along_the_face": 0.0, "share_with_under_four_bonds": 0.0}, "largest_force_left_ev_angstrom": 0.082, "quench_ps": 13.8, "structure_from_learned_potential": {"lattice_angstrom": [[8.708, 4.354, 0.0], [-4.354, 8.708, 0.0], [0.0, 0.0, 30.664]], "sites_fractional": [["Si", 0.0083, 0.0042, 0.421], ["Si", 0.285, 0.1019, 0.4189], ["Si", 0.1849, 0.395, 0.4214], ["Si", 0.4677, 0.5078, 0.4377], ["Si", 0.3684, 0.8056, 0.4315], ["Si", 0.7303, 0.9004, 0.4316], ["Si", 0.5978, 0.19, 0.4392], ["Si", 0.9056, 0.3029, 0.4226], ["Si", 0.8102, 0.599, 0.4257], ["Si", 0.0858, 0.6947, 0.4203], ["C", 0.2415, 0.2514, 0.3864], ["C", 0.3442, 0.9472, 0.3902], ["C", 0.4435, 0.656, 0.3968], ["C", 0.547, 0.3517, 0.4001], ["C", 0.6503, 0.0469, 0.3973], ["C", 0.7532, 0.7508, 0.3923], ["C", 0.8515, 0.4511, 0.3891], ["C", 0.9503, 0.152, 0.3881], ["C", 0.0488, 0.8499, 0.3877], ["C", 0.144, 0.5477, 0.3876], ["Si", 0.0964, 0.2, 0.3521], ["Si", 0.1993, 0.8982, 0.3532], ["Si", 0.3003, 0.6007, 0.3556], ["Si", 0.4026, 0.3017, 0.3571], ["Si", 0.502, 0.998, 0.3573], ["Si", 0.5976, 0.7013, 0.3581], ["Si", 0.6944, 0.3999, 0.358], ["Si", 0.7954, 0.0999, 0.356], ["Si", 0.8969, 0.7997, 0.3539], ["Si", 0.9967, 0.4989, 0.3528], ["C", 0.15, 0.05, 0.3195], ["C", 0.45, 0.15, 0.3195], ["C", 0.35, 0.45, 0.3195], ["C", 0.65, 0.55, 0.3195], ["C", 0.55, 0.85, 0.3195], ["C", 0.85, 0.95, 0.3195], ["C", 0.75, 0.25, 0.3195], ["C", 0.05, 0.35, 0.3195], ["C", 0.95, 0.65, 0.3195], ["C", 0.25, 0.75, 0.3195], ["Si", 0.0, 0.0, 0.284], ["Si", 0.3, 0.1, 0.284], ["Si", 0.2, 0.4, 0.284], ["Si", 0.5, 0.5, 0.284], ["Si", 0.4, 0.8, 0.284], ["Si", 0.7, 0.9, 0.284], ["Si", 0.6, 0.2, 0.284], ["Si", 0.9, 0.3, 0.284], ["Si", 0.8, 0.6, 0.284], ["Si", 0.1, 0.7, 0.284], ["C", 0.25, 0.25, 0.2485], ["C", 0.35, 0.95, 0.2485], ["C", 0.45, 0.65, 0.2485], ["C", 0.55, 0.35, 0.2485], ["C", 0.65, 0.05, 0.2485], ["C", 0.75, 0.75, 0.2485], ["C", 0.85, 0.45, 0.2485], ["C", 0.95, 0.15, 0.2485], ["C", 0.05, 0.85, 0.2485], ["C", 0.15, 0.55, 0.2485], ["Si", 0.1, 0.2, 0.213], ["Si", 0.2, 0.9, 0.213], ["Si", 0.3, 0.6, 0.213], ["Si", 0.4, 0.3, 0.213], ["Si", 0.5, 1.0, 0.213], ["Si", 0.6, 0.7, 0.213], ["Si", 0.7, 0.4, 0.213], ["Si", 0.8, 0.1, 0.213], ["Si", 0.9, 0.8, 0.213], ["Si", 1.0, 0.5, 0.213], ["C", 0.15, 0.05, 0.1775], ["C", 0.45, 0.15, 0.1775], ["C", 0.35, 0.45, 0.1775], ["C", 0.65, 0.55, 0.1775], ["C", 0.55, 0.85, 0.1775], ["C", 0.85, 0.95, 0.1775], ["C", 0.75, 0.25, 0.1775], ["C", 0.05, 0.35, 0.1775], ["C", 0.95, 0.65, 0.1775], ["C", 0.25, 0.75, 0.1775], ["Si", 0.0, 0.0, 0.142], ["Si", 0.3, 0.1, 0.142], ["Si", 0.2, 0.4, 0.142], ["Si", 0.5, 0.5, 0.142], ["Si", 0.4, 0.8, 0.142], ["Si", 0.7, 0.9, 0.142], ["Si", 0.6, 0.2, 0.142], ["Si", 0.9, 0.3, 0.142], ["Si", 0.8, 0.6, 0.142], ["Si", 0.1, 0.7, 0.142], ["C", 0.25, 0.25, 0.1065], ["C", 0.35, 0.95, 0.1065], ["C", 0.45, 0.65, 0.1065], ["C", 0.55, 0.35, 0.1065], ["C", 0.65, 0.05, 0.1065], ["C", 0.75, 0.75, 0.1065], ["C", 0.85, 0.45, 0.1065], ["C", 0.95, 0.15, 0.1065], ["C", 0.05, 0.85, 0.1065], ["C", 0.15, 0.55, 0.1065], ["Si", 0.1013, 0.1998, 0.0708], ["Si", 0.2028, 0.903, 0.0698], ["Si", 0.3, 0.6015, 0.0725], ["Si", 0.3984, 0.2989, 0.0724], ["Si", 0.4971, 0.997, 0.0688], ["Si", 0.6, 0.6999, 0.0704], ["Si", 0.7027, 0.3974, 0.0734], ["Si", 0.7997, 0.0943, 0.0705], ["Si", 0.8977, 0.8005, 0.0701], ["Si", 0.0003, 0.5004, 0.0724], ["C", 0.1547, 0.0539, 0.0323], ["C", 0.4455, 0.1531, 0.0353], ["C", 0.3498, 0.4513, 0.0381], ["C", 0.6548, 0.5437, 0.038], ["C", 0.5439, 0.8437, 0.0304], ["C", 0.8433, 0.9449, 0.0319], ["C", 0.754, 0.2508, 0.0381], ["C", 0.0492, 0.3527, 0.0369], ["C", 0.9531, 0.6482, 0.0366], ["C", 0.2505, 0.748, 0.0353], ["Si", 0.998, 0.0006, 0.0012], ["Si", 0.2976, 0.1308, 0.9941], ["Si", 0.1954, 0.416, 0.0037], ["Si", 0.5073, 0.4827, 0.0062], ["Si", 0.3961, 0.7679, 0.9966], ["Si", 0.6874, 0.8837, 0.9894], ["Si", 0.6027, 0.205, 0.0061], ["Si", 0.9022, 0.296, 0.0025], ["Si", 0.8068, 0.5868, 0.0034], ["Si", 0.0986, 0.705, 0.0015], ["O", 0.3504, 0.711, 0.8581], ["O", 0.635, 0.9177, 0.6476], ["O", 0.6994, 0.5437, 0.4598], ["O", 0.833, 0.2185, 0.8049], ["O", 0.9027, 0.8275, 0.683], ["O", 0.5681, 0.0675, 0.7867], ["O", 0.6483, 0.7851, 0.7447], ["O", 0.4382, 0.1061, 0.6656], ["O", 0.4479, 0.503, 0.6167], ["Y", 0.5172, 0.6818, 0.7937], ["O", 0.0308, 0.9241, 0.6059], ["Y", 0.5066, 0.7502, 0.6178], ["O", 0.0541, 0.1587, 0.6525], ["O", 0.9182, 0.558, 0.8188], ["O", 0.052, 0.8528, 0.9751], ["Y", 0.7829, 0.2261, 0.5298], ["Y", 0.5665, 0.9874, 0.7191], ["O", 0.3113, 0.7866, 0.5902], ["Ga", 0.3763, 0.3981, 0.5663], ["O", 0.2415, 0.2827, 0.9756], ["O", 0.4667, 0.6145, 0.9757], ["Ga", 0.2951, 0.3707, 0.763], ["O", 0.6053, 0.138, 0.4917], ["O", 0.2217, 0.9004, 0.6794], ["Y", 0.848, 0.7779, 0.8519], ["Ga", 0.1668, 0.81, 0.6285], ["O", 0.8392, 0.5398, 0.6294], ["Ga", 0.2807, 0.7802, 0.7215], ["O", 0.401, 0.675, 0.6884], ["Ga", 0.3766, 0.0351, 0.803], ["Y", 0.6688, 0.4129, 0.6109], ["O", 0.0599, 0.7656, 0.8698], ["Ga", 0.9341, 0.6488, 0.6655], ["O", 0.8978, 0.8693, 0.788], ["O", 0.4094, 0.1521, 0.4497], ["Y", 0.5568, 0.0729, 0.9092], ["O", 0.5536, 0.3449, 0.9779], ["Y", 0.1697, 0.6228, 0.8226], ["Y", 0.232, 0.9012, 0.8903], ["O", 0.0466, 0.3491, 0.4495], ["Y", 0.2258, 0.1364, 0.6964], ["O", 0.6334, 0.2446, 0.8678], ["O", 0.6114, 0.8688, 0.9403], ["Ga", 0.6977, 0.1062, 0.8272], ["O", 0.149, 0.5586, 0.9768], ["Y", 0.9993, 0.5115, 0.571], ["Ga", 0.4108, 0.4883, 0.6764], ["Ga", 0.9659, 0.4791, 0.765], ["O", 0.2175, 0.7355, 0.4504], ["O", 0.0465, 0.7112, 0.5379], ["Ga", 0.6385, 0.5493, 0.5181], ["O", 0.5319, 0.9682, 0.5665], ["O", 0.36, 0.533, 0.7856], ["O", 0.6293, 0.703, 0.5578], ["O", 0.7642, 0.7211, 0.9755], ["O", 0.3253, 0.1845, 0.7659], ["O", 0.3358, 0.8021, 0.9488], ["Ga", 0.5507, 0.0726, 0.6187], ["O", 0.0985, 0.6357, 0.6382], ["O", 0.9513, 0.1507, 0.9763], ["O", 0.3403, 0.2125, 0.573], ["O", 0.6436, 0.4886, 0.7773], ["Y", 0.2733, 0.6984, 0.5232], ["Y", 0.5087, 0.7017, 0.9072], ["O", 0.1482, 0.0534, 0.447], ["Ga", 0.8301, 0.7957, 0.7372], ["O", 0.8742, 0.6018, 0.7248], ["O", 0.5994, 0.4381, 0.6821], ["O", 0.3147, 0.4357, 0.451], ["O", 0.4225, 0.9888, 0.8617], ["Ga", 0.7204, 0.4617, 0.7245], ["O", 0.8769, 0.3495, 0.7298], ["O", 0.7333, 0.9673, 0.8658], ["O", 0.3451, 0.0627, 0.949], ["Ga", 0.0065, 0.8919, 0.5448], ["Ga", 0.078, 0.9302, 0.7804], ["O", 0.3922, 0.8785, 0.7606], ["O", 0.8325, 0.9756, 0.5466], ["O", 0.7746, 0.0722, 0.7131], ["O", 0.6543, 0.6349, 0.857], ["O", 0.4021, 0.8639, 0.4801], ["Y", 0.8624, 0.0254, 0.6471], ["O", 0.1682, 0.9899, 0.5335], ["O", 0.1248, 0.4171, 0.7861], ["O", 0.2889, 0.3739, 0.7018], ["Y", 0.3907, 0.0614, 0.5169], ["O", 0.7024, 0.1868, 0.6078], ["O", 0.8802, 0.9592, 0.4517], ["Y", 0.7366, 0.4185, 0.8359], ["O", 0.4691, 0.5814, 0.4874], ["O", 0.7934, 0.459, 0.5442], ["Ga", 0.8878, 0.1679, 0.7494], ["O", 0.1391, 0.7499, 0.7616], ["O", 0.6535, 0.0757, 0.9773], ["Ga", 0.673, 0.8772, 0.5335], ["O", 0.1918, 0.9859, 0.8233], ["O", 0.954, 0.6495, 0.4499], ["O", 0.2265, 0.4961, 0.5516], ["O", 0.8523, 0.4412, 0.9768], ["O", 0.5534, 0.3898, 0.5459], ["O", 0.9824, 0.2784, 0.5604], ["Y", 0.1288, 0.1453, 0.5856], ["O", 0.7806, 0.2574, 0.4545], ["O", 0.6638, 0.8407, 0.4754], ["O", 0.0541, 0.0789, 0.7442]]}, "structure_after_r2scan": {"lattice_angstrom": [[8.708, 4.354, 0.0], [-4.354, 8.708, 0.0], [0.0, 0.0, 30.664]], "sites_fractional": [["Si", 0.0104, 0.005, 0.4199], ["Si", 0.2881, 0.1023, 0.4195], ["Si", 0.1886, 0.3966, 0.4209], ["Si", 0.4728, 0.5078, 0.4371], ["Si", 0.3722, 0.806, 0.4302], ["Si", 0.7324, 0.9012, 0.4308], ["Si", 0.6045, 0.192, 0.4385], ["Si", 0.9094, 0.3043, 0.4213], ["Si", 0.8147, 0.6002, 0.4244], ["Si", 0.0901, 0.696, 0.4199], ["C", 0.2443, 0.2515, 0.3866], ["C", 0.3462, 0.9483, 0.3899], ["C", 0.4466, 0.6564, 0.3963], ["C", 0.5495, 0.3526, 0.3999], ["C", 0.6521, 0.0473, 0.3968], ["C", 0.7547, 0.7515, 0.3918], ["C", 0.8541, 0.452, 0.3883], ["C", 0.9524, 0.1527, 0.3873], ["C", 0.0511, 0.8502, 0.3872], ["C", 0.1462, 0.5486, 0.3872], ["Si", 0.0988, 0.2006, 0.3522], ["Si", 0.2009, 0.8989, 0.3532], ["Si", 0.3019, 0.6012, 0.3557], ["Si", 0.4041, 0.3019, 0.3572], ["Si", 0.5031, 0.9987, 0.3573], ["Si", 0.599, 0.7015, 0.3579], ["Si", 0.6959, 0.4004, 0.3579], ["Si", 0.7968, 0.1001, 0.356], ["Si", 0.8987, 0.8002, 0.3539], ["Si", 0.9989, 0.4997, 0.3526], ["C", 0.15, 0.05, 0.3195], ["C", 0.45, 0.15, 0.3195], ["C", 0.35, 0.45, 0.3195], ["C", 0.65, 0.55, 0.3195], ["C", 0.55, 0.85, 0.3195], ["C", 0.85, 0.95, 0.3195], ["C", 0.75, 0.25, 0.3195], ["C", 0.05, 0.35, 0.3195], ["C", 0.95, 0.65, 0.3195], ["C", 0.25, 0.75, 0.3195], ["Si", 0.0, 0.0, 0.284], ["Si", 0.3, 0.1, 0.284], ["Si", 0.2, 0.4, 0.284], ["Si", 0.5, 0.5, 0.284], ["Si", 0.4, 0.8, 0.284], ["Si", 0.7, 0.9, 0.284], ["Si", 0.6, 0.2, 0.284], ["Si", 0.9, 0.3, 0.284], ["Si", 0.8, 0.6, 0.284], ["Si", 0.1, 0.7, 0.284], ["C", 0.25, 0.25, 0.2485], ["C", 0.35, 0.95, 0.2485], ["C", 0.45, 0.65, 0.2485], ["C", 0.55, 0.35, 0.2485], ["C", 0.65, 0.05, 0.2485], ["C", 0.75, 0.75, 0.2485], ["C", 0.85, 0.45, 0.2485], ["C", 0.95, 0.15, 0.2485], ["C", 0.05, 0.85, 0.2485], ["C", 0.15, 0.55, 0.2485], ["Si", 0.1, 0.2, 0.213], ["Si", 0.2, 0.9, 0.213], ["Si", 0.3, 0.6, 0.213], ["Si", 0.4, 0.3, 0.213], ["Si", 0.5, 1.0, 0.213], ["Si", 0.6, 0.7, 0.213], ["Si", 0.7, 0.4, 0.213], ["Si", 0.8, 0.1, 0.213], ["Si", 0.9, 0.8, 0.213], ["Si", 1.0, 0.5, 0.213], ["C", 0.15, 0.05, 0.1775], ["C", 0.45, 0.15, 0.1775], ["C", 0.35, 0.45, 0.1775], ["C", 0.65, 0.55, 0.1775], ["C", 0.55, 0.85, 0.1775], ["C", 0.85, 0.95, 0.1775], ["C", 0.75, 0.25, 0.1775], ["C", 0.05, 0.35, 0.1775], ["C", 0.95, 0.65, 0.1775], ["C", 0.25, 0.75, 0.1775], ["Si", 0.0, 0.0, 0.142], ["Si", 0.3, 0.1, 0.142], ["Si", 0.2, 0.4, 0.142], ["Si", 0.5, 0.5, 0.142], ["Si", 0.4, 0.8, 0.142], ["Si", 0.7, 0.9, 0.142], ["Si", 0.6, 0.2, 0.142], ["Si", 0.9, 0.3, 0.142], ["Si", 0.8, 0.6, 0.142], ["Si", 0.1, 0.7, 0.142], ["C", 0.25, 0.25, 0.1065], ["C", 0.35, 0.95, 0.1065], ["C", 0.45, 0.65, 0.1065], ["C", 0.55, 0.35, 0.1065], ["C", 0.65, 0.05, 0.1065], ["C", 0.75, 0.75, 0.1065], ["C", 0.85, 0.45, 0.1065], ["C", 0.95, 0.15, 0.1065], ["C", 0.05, 0.85, 0.1065], ["C", 0.15, 0.55, 0.1065], ["Si", 0.102, 0.1998, 0.0704], ["Si", 0.2034, 0.9028, 0.0692], ["Si", 0.3004, 0.6014, 0.0719], ["Si", 0.3978, 0.2991, 0.0722], ["Si", 0.4973, 0.9972, 0.0685], ["Si", 0.6004, 0.6997, 0.0699], ["Si", 0.7027, 0.3977, 0.0735], ["Si", 0.7998, 0.0949, 0.0704], ["Si", 0.898, 0.7999, 0.0699], ["Si", 0.0001, 0.5003, 0.0721], ["C", 0.1561, 0.054, 0.0317], ["C", 0.445, 0.1537, 0.0352], ["C", 0.3495, 0.4509, 0.0377], ["C", 0.6541, 0.5423, 0.038], ["C", 0.5458, 0.8442, 0.0296], ["C", 0.8449, 0.9448, 0.0316], ["C", 0.7543, 0.2515, 0.0384], ["C", 0.0495, 0.3526, 0.0366], ["C", 0.9517, 0.6478, 0.036], ["C", 0.2516, 0.7483, 0.0341], ["Si", 0.9998, 0.0005, 0.0008], ["Si", 0.3, 0.1323, 0.9928], ["Si", 0.1953, 0.4156, 0.0031], ["Si", 0.5071, 0.4819, 0.0059], ["Si", 0.3996, 0.7681, 0.9957], ["Si", 0.6919, 0.889, 0.9895], ["Si", 0.6019, 0.2067, 0.0068], ["Si", 0.9022, 0.2959, 0.0025], ["Si", 0.8052, 0.5844, 0.0031], ["Si", 0.0979, 0.7038, 0.001], ["O", 0.4009, 0.731, 0.8559], ["O", 0.6694, 0.932, 0.6469], ["O", 0.7052, 0.5447, 0.4586], ["O", 0.8751, 0.2355, 0.8041], ["O", 0.9355, 0.8428, 0.6819], ["O", 0.6063, 0.0926, 0.7853], ["O", 0.6877, 0.8054, 0.7459], ["O", 0.4756, 0.1242, 0.6653], ["O", 0.4791, 0.5134, 0.6156], ["Y", 0.5583, 0.7016, 0.7952], ["O", 0.061, 0.9368, 0.605], ["Y", 0.5348, 0.7678, 0.6168], ["O", 0.0883, 0.1759, 0.6504], ["O", 0.9599, 0.577, 0.8181], ["O", 0.0513, 0.852, 0.975], ["Y", 0.7949, 0.2392, 0.5291], ["Y", 0.6043, 0.0065, 0.7187], ["O", 0.3394, 0.7981, 0.5872], ["Ga", 0.4045, 0.4015, 0.5673], ["O", 0.2407, 0.2835, 0.9746], ["O", 0.4678, 0.6127, 0.9751], ["Ga", 0.3353, 0.3911, 0.7609], ["O", 0.6145, 0.144, 0.4912], ["O", 0.261, 0.919, 0.6767], ["Y", 0.8889, 0.7966, 0.8518], ["Ga", 0.1995, 0.8248, 0.6275], ["O", 0.8739, 0.5544, 0.6277], ["Ga", 0.3209, 0.801, 0.7199], ["O", 0.4373, 0.6951, 0.6855], ["Ga", 0.4141, 0.0587, 0.8012], ["Y", 0.7001, 0.4282, 0.6108], ["O", 0.1031, 0.7868, 0.867], ["Ga", 0.9684, 0.6636, 0.6646], ["O", 0.938, 0.8863, 0.7874], ["O", 0.4139, 0.1505, 0.4503], ["Y", 0.5968, 0.0901, 0.9075], ["O", 0.5546, 0.3444, 0.9773], ["Y", 0.213, 0.644, 0.821], ["Y", 0.2748, 0.9226, 0.8888], ["O", 0.0498, 0.3501, 0.4484], ["Y", 0.262, 0.1557, 0.694], ["O", 0.6774, 0.2627, 0.8677], ["O", 0.6418, 0.8828, 0.9367], ["Ga", 0.737, 0.1264, 0.826], ["O", 0.148, 0.5579, 0.976], ["Y", 0.022, 0.5185, 0.5695], ["Ga", 0.4468, 0.508, 0.6757], ["Ga", 0.0043, 0.4973, 0.7644], ["O", 0.2228, 0.7357, 0.4499], ["O", 0.0717, 0.7182, 0.5371], ["Ga", 0.6553, 0.5548, 0.5172], ["O", 0.5627, 0.975, 0.5667], ["O", 0.4022, 0.5552, 0.7822], ["O", 0.6508, 0.708, 0.5568], ["O", 0.7567, 0.7138, 0.9738], ["O", 0.3624, 0.2048, 0.7635], ["O", 0.3609, 0.8081, 0.9463], ["Ga", 0.5839, 0.085, 0.618], ["O", 0.1334, 0.6513, 0.6382], ["O", 0.95, 0.1505, 0.9762], ["O", 0.3681, 0.2157, 0.5727], ["O", 0.686, 0.5071, 0.7785], ["Y", 0.2955, 0.6962, 0.5225], ["Y", 0.5469, 0.7048, 0.9099], ["O", 0.1489, 0.0534, 0.4461], ["Ga", 0.8688, 0.812, 0.737], ["O", 0.9114, 0.6186, 0.7242], ["O", 0.6365, 0.4613, 0.6819], ["O", 0.3181, 0.4398, 0.4501], ["O", 0.457, 0.0245, 0.8602], ["Ga", 0.7571, 0.4792, 0.725], ["O", 0.9151, 0.3677, 0.7292], ["O", 0.7693, 0.9847, 0.8638], ["O", 0.3503, 0.0686, 0.9473], ["Ga", 0.0335, 0.8994, 0.5444], ["Ga", 0.117, 0.9476, 0.7788], ["O", 0.4315, 0.8998, 0.7588], ["O", 0.8587, 0.9797, 0.5446], ["O", 0.812, 0.0921, 0.712], ["O", 0.6975, 0.6507, 0.8582], ["O", 0.4109, 0.8616, 0.4786], ["Y", 0.8966, 0.0411, 0.6469], ["O", 0.1889, 0.0035, 0.5318], ["O", 0.1665, 0.4409, 0.7839], ["O", 0.3249, 0.3923, 0.6998], ["Y", 0.4121, 0.057, 0.5174], ["O", 0.7324, 0.2011, 0.6062], ["O", 0.8817, 0.9611, 0.45], ["Y", 0.7802, 0.4382, 0.837], ["O", 0.4789, 0.5761, 0.4877], ["O", 0.8167, 0.4721, 0.5423], ["Ga", 0.9268, 0.1855, 0.7484], ["O", 0.1791, 0.7688, 0.7595], ["O", 0.6546, 0.0772, 0.9787], ["Ga", 0.7006, 0.8815, 0.5331], ["O", 0.2319, 0.0031, 0.8207], ["O", 0.9574, 0.6511, 0.4489], ["O", 0.2504, 0.4944, 0.5529], ["O", 0.8523, 0.4396, 0.9763], ["O", 0.5814, 0.3931, 0.5462], ["O", 0.9985, 0.2867, 0.5581], ["Y", 0.1521, 0.1606, 0.5827], ["O", 0.7838, 0.2609, 0.453], ["O", 0.6706, 0.8443, 0.4758], ["O", 0.0914, 0.0943, 0.7417]]}, "definitions": "The barrier for holes is the channel's valence edge less the insulator's, and that for electrons is the insulator's conduction edge less the channel's. By our own rule, the glass's valence edge passes over one filled level for every 20 anions, which in oxides usually puts it 0.2 to 0.7 eV under the highest, and with nitrogen can put it further. Its conduction edge passes over up to as many empty levels that are spread over fewer than ten atoms.", "run_times": ["r²SCAN and HSE06 on the channel's crystal in our DFT code (8 atoms): 9 s on 16 vCPUs (AMD EPYC).", "melt, quench and vibrations of the glass with PET-MAD, 6 runs (110 atoms): 2,255 to 2,352 s each on 4 vCPUs (AMD EPYC).", "r²SCAN relaxation of the glass in our DFT code, 6 runs (110 atoms): 158 to 882 s each on 16 vCPUs (AMD EPYC, Intel Xeon).", "levels of the glass in our DFT code, once with HSE06 and twice with dielectric-dependent PBE0, 6 runs (110 atoms): 280 to 1,529 s each on 16 vCPUs (AMD EPYC, Intel Xeon).", "melt and quench of the insulator on the channel with PET-MAD, 10 runs (235 atoms): 532 to 2,068 s each on 16 vCPUs (AMD EPYC, Intel Xeon).", "r²SCAN relaxation of the stack in our DFT code, 10 runs (235 atoms): 98 to 202 s each on 16 vCPUs (AMD EPYC, Intel Xeon)."]}